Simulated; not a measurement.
{"formula": "Gd2Cu2O2TeSe", "space_group": "P4mm", "property": "Mössbauer parameters", "of": {"nucleus": "155Gd"}, "method": {"name": "r²SCAN", "program": "dft", "known_error": "In our tests its isomer shifts missed 17 measured ones by 0.02 mm/s on average, of a range of 0.7."}, "notes": ["The parameters are for atoms at rest. Velocities are for the γ ray of 86.5 keV. The coupling is eQVzz, for the ground level's tabulated quadrupole moment Q of +1270 mb (Stone, IAEA, INDC(NDS)-0833, 2021). A site's number counts its element's sites in the structure's order.", "The isomer shift is against a source in SmPd₃, from the density at the nucleus by a straight line that is fitted to the measured shifts of 17 sites. Thirteen of those sites are in closely related silicides, and none is in an oxide. In our tests on three metals, Vzz was 0.4 to 1.6 times the measured one.", "Spin–orbit coupling is left out, which can move the gradients at and beside Gd and Te. In our tests it moved some heavy elements' by next to nothing, and Bi's in Bi₂Se₃ by over half.", "The gradients are those of the magnetic state, whose order, uneven filling of the orbitals or slight distortion can give a site a gradient or an asymmetry that the structure's symmetry forbids.", "The remaining notes are on the crystal's structure and ground state.", "The gap in r²SCAN is typically 20 to 30% too narrow, by our tests.", "With spin–orbit coupling a gap in r²SCAN is usually too narrow, so it needn't be nearer the real one than the gap without.", "r²SCAN can choose the wrong magnetic order, or give one to a crystal that really has none."], "caution": "The crystal's structure or ground state is in some doubt; see the notes after the results.", "values": {"sites": {"Gd1": {"isomer_shift_mm_per_s": 0.55, "quadrupole_coupling_mm_per_s": 6.54, "Vzz_1e21_V_per_m2": 14.9, "asymmetry": 0, "Vzz_axis": "along c"}, "Gd2": {"isomer_shift_mm_per_s": 0.53, "quadrupole_coupling_mm_per_s": 6.55, "Vzz_1e21_V_per_m2": 14.9, "asymmetry": 0, "Vzz_axis": "along c"}}, "mean_isomer_shift_mm_per_s": 0.54}, "structure": {"cell": {"a": 3.966, "c": 9.062}, "sites": [["Gd", "1a", 0, 0, 0], ["Gd", "1b", 0.5, 0.5, 0.2498], ["Cu", "2c", 0.5, 0, 0.6534], ["O", "2c", 0.5, 0, 0.1254], ["Te", "1a", 0, 0, 0.4578], ["Se", "1b", 0.5, 0.5, 0.8194]], "relaxed_in": "r²SCAN", "starting_structure": "a calculated one from the Open Quantum Materials Database"}, "ground_state": {"method": "r²SCAN", "program": "dft", "energy_above_hull_meV_per_atom": 49, "magnetic_order": "ferrimagnetic", "kind_of_order_is_decided_in_this_method": false}, "notes_on_the_results": {"notes": ["No hyperfine field is given, since in our tests at Eu and Gd its contact part was 3 to 8 times the whole measured field.", "The remaining notes are on the crystal's structure and ground state.", "The magnetic order is undecided, since the lowest states are too close to rank with confidence. Its opposed Gd moments are equal, as in an antiferromagnet, and it counts as ferrimagnetic only because no symmetry relates their sites."]}, "run_times": {"this_property": ["r²SCAN single point with electric field gradients (8 atoms, 256 k-points, spin-polarised): 2.6 min on 4 vCPUs (Intel Xeon)."]}}